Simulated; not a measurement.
{"series": "A free film of a compound in the phase polar orthorhombic (Pca2₁) with (001) faces, 3 layers of cations thick, at its crystal's own lattice, with 1 × (F⁻ added on the polarisation's positive face and O replaced by F on its negative one) in the cell", "what_changes": "the compound", "about": "These values are gathered from the members' own records, and the series may have further members that aren't given here. A pair of members is compared in the methods that have both. The methods disagree on it if two put it in opposite orders, each by more than any stated margin, and it's otherwise too close to tell if one is within that margin. Signs are counted likewise. A percentage is null where the mean size is within the margin. Agreement between methods doesn't show that they're right.", "quantities": [{"quantity": "the mean surface energy of its two faces, against free HF and H2O at 0 K, in J/m²", "methods_and_checks": ["Single points, in VASP unless another code is named, on r²SCAN+rVV10 structures that the learned potential PET-MAD searched, at 0 K with static nuclei. One-shot HSE06 is HSE06's energy and levels on r²SCAN+rVV10's orbitals, without self-consistency. It hasn't been checked against measurements. A search with twice the effort, from another seed, found a lower form, by over 0.02 J/m², in 3 of 34 films with an ending or moved ions that keep their phase. The largest gain was 0.09 J/m², or 8% of their mean surface energy. The records give the forms so found, but a film with no such start may have missed as much."], "members": [{"member": "HfO2", "note": "The bare film that its change counts from is only metastable, 0.84 J/m² over one that has left the phase, in r²SCAN+rVV10.", "r²SCAN+rVV10": 1.354, "r²SCAN": 1.138, "PBEsol": 1.097, "LDA": 1.232, "one-shot HSE06": 1.063, "HSE06": 1.059}, {"member": "ZrO2", "note": "The bare film that its change counts from is only metastable, 0.75 J/m² over one that has left the phase, in r²SCAN+rVV10.", "r²SCAN+rVV10": 1.183, "r²SCAN": 0.985, "PBEsol": 0.959, "LDA": 1.095, "one-shot HSE06": 0.933, "HSE06": 0.931}, {"member": "Hf0.5Zr0.5O2", "note": "The bare film that its change counts from is only metastable, 0.79 J/m² over one that has left the phase, in r²SCAN+rVV10.", "r²SCAN+rVV10": 1.255, "r²SCAN": 1.047, "PBEsol": 1.019, "LDA": 1.159, "one-shot HSE06": 0.986, "HSE06": 0.983}], "agreement": {"margin": 0.02, "all methods": {"on_each_member's_sign": {"agree": 3, "disagree": 0}, "on_each_pair's_order": {"agree": 3, "disagree": 0}}, "r²SCAN against r²SCAN+rVV10": {"on_each_member's_sign": {"agree": 3, "disagree": 0}, "on_each_pair's_order": {"agree": 3, "disagree": 0}, "mean_difference": -0.207, "mean_absolute_difference_as_percent_of_the_mean_size": 16.4, "mean_absolute_difference_in_changes_between_members_as_percent_of_their_mean_size": 10.5}, "PBEsol against r²SCAN+rVV10": {"on_each_member's_sign": {"agree": 3, "disagree": 0}, "on_each_pair's_order": {"agree": 3, "disagree": 0}, "mean_difference": -0.239, "mean_absolute_difference_as_percent_of_the_mean_size": 18.9, "mean_absolute_difference_in_changes_between_members_as_percent_of_their_mean_size": 19.3}, "LDA against r²SCAN+rVV10": {"on_each_member's_sign": {"agree": 3, "disagree": 0}, "on_each_pair's_order": {"agree": 3, "disagree": 0}, "mean_difference": -0.102, "mean_absolute_difference_as_percent_of_the_mean_size": 8.1, "mean_absolute_difference_in_changes_between_members_as_percent_of_their_mean_size": 19.9}, "one-shot HSE06 against r²SCAN+rVV10": {"on_each_member's_sign": {"agree": 3, "disagree": 0}, "on_each_pair's_order": {"agree": 3, "disagree": 0}, "mean_difference": -0.27, "mean_absolute_difference_as_percent_of_the_mean_size": 21.4, "mean_absolute_difference_in_changes_between_members_as_percent_of_their_mean_size": 24.0}, "HSE06 against r²SCAN+rVV10": {"on_each_member's_sign": {"agree": 3, "disagree": 0}, "on_each_pair's_order": {"agree": 3, "disagree": 0}, "mean_difference": -0.273, "mean_absolute_difference_as_percent_of_the_mean_size": 21.6, "mean_absolute_difference_in_changes_between_members_as_percent_of_their_mean_size": 25.1}}}, {"quantity": "the film's energy over the compound's usual crystal, against free HF and H2O at 0 K, in meV per cation", "methods_and_checks": ["Single points, in VASP unless another code is named, on r²SCAN+rVV10 structures that the learned potential PET-MAD searched, at 0 K with static nuclei. One-shot HSE06 is HSE06's energy and levels on r²SCAN+rVV10's orbitals, without self-consistency. It hasn't been checked against measurements. A search with twice the effort, from another seed, found a lower form, by over 0.02 J/m², in 3 of 34 films with an ending or moved ions that keep their phase. The largest gain was 0.09 J/m², or 8% of their mean surface energy. The records give the forms so found, but a film with no such start may have missed as much."], "members": [{"member": "HfO2", "note": "The bare film that its change counts from is only metastable, 0.84 J/m² over one that has left the phase, in r²SCAN+rVV10.", "r²SCAN+rVV10": 783.1, "r²SCAN": 682.2, "PBEsol": 657.8, "LDA": 720.2, "one-shot HSE06": 651.4, "HSE06": 649.9}, {"member": "ZrO2", "note": "The bare film that its change counts from is only metastable, 0.75 J/m² over one that has left the phase, in r²SCAN+rVV10.", "r²SCAN+rVV10": 691.8, "r²SCAN": 596.9, "PBEsol": 584.9, "LDA": 648.1, "one-shot HSE06": 580.4, "HSE06": 579.5}, {"member": "Hf0.5Zr0.5O2", "note": "The bare film that its change counts from is only metastable, 0.79 J/m² over one that has left the phase, in r²SCAN+rVV10.", "r²SCAN+rVV10": 729.8, "r²SCAN": 631.6, "PBEsol": 616.4, "LDA": 681.4, "one-shot HSE06": 609.0, "HSE06": 608.0}], "agreement": {"margin": 3.0, "all methods": {"on_each_member's_sign": {"agree": 3, "disagree": 0}, "on_each_pair's_order": {"agree": 3, "disagree": 0}}, "r²SCAN against r²SCAN+rVV10": {"on_each_member's_sign": {"agree": 3, "disagree": 0}, "on_each_pair's_order": {"agree": 3, "disagree": 0}, "mean_difference": -98.0, "mean_absolute_difference_as_percent_of_the_mean_size": 13.3, "mean_absolute_difference_in_changes_between_members_as_percent_of_their_mean_size": 6.6}, "PBEsol against r²SCAN+rVV10": {"on_each_member's_sign": {"agree": 3, "disagree": 0}, "on_each_pair's_order": {"agree": 3, "disagree": 0}, "mean_difference": -115.0, "mean_absolute_difference_as_percent_of_the_mean_size": 15.7, "mean_absolute_difference_in_changes_between_members_as_percent_of_their_mean_size": 20.2}, "LDA against r²SCAN+rVV10": {"on_each_member's_sign": {"agree": 3, "disagree": 0}, "on_each_pair's_order": {"agree": 3, "disagree": 0}, "mean_difference": -51.7, "mean_absolute_difference_as_percent_of_the_mean_size": 7.0, "mean_absolute_difference_in_changes_between_members_as_percent_of_their_mean_size": 21.0}, "one-shot HSE06 against r²SCAN+rVV10": {"on_each_member's_sign": {"agree": 3, "disagree": 0}, "on_each_pair's_order": {"agree": 3, "disagree": 0}, "mean_difference": -121.0, "mean_absolute_difference_as_percent_of_the_mean_size": 16.5, "mean_absolute_difference_in_changes_between_members_as_percent_of_their_mean_size": 22.2}, "HSE06 against r²SCAN+rVV10": {"on_each_member's_sign": {"agree": 3, "disagree": 0}, "on_each_pair's_order": {"agree": 3, "disagree": 0}, "mean_difference": -122.0, "mean_absolute_difference_as_percent_of_the_mean_size": 16.7, "mean_absolute_difference_in_changes_between_members_as_percent_of_their_mean_size": 22.9}}}, {"quantity": "the film's gap, in eV", "methods_and_checks": ["Single points, in VASP unless another code is named, on r²SCAN+rVV10 structures that the learned potential PET-MAD searched, at 0 K with static nuclei. One-shot HSE06 is HSE06's energy and levels on r²SCAN+rVV10's orbitals, without self-consistency. The crystals' ionisation energies in HSE06, one-shot or self-consistent, against 9 from photoemission on oxides and GaN: 7% off on average (our mark is 10%), and 3 are too large in size; the changes between them are 71% off (mark 50%), and 24 of 27 go the right way. This missed our marks. A search with twice the effort, from another seed, found a lower form, by over 0.02 J/m², in 3 of 34 films with an ending or moved ions that keep their phase. The largest gain was 0.09 J/m², or 8% of their mean surface energy. The records give the forms so found, but a film with no such start may have missed as much. One-shot gaps are wider than self-consistent ones by 10% in TiO2, 32% in CeO2, and within 5% of them in our other compounds that had both."], "members": [{"member": "HfO2", "note": "The bare film that its change counts from is only metastable, 0.84 J/m² over one that has left the phase, in r²SCAN+rVV10.", "r²SCAN+rVV10": 3.71, "one-shot HSE06": 4.88, "HSE06": 4.75}, {"member": "ZrO2", "note": "The bare film that its change counts from is only metastable, 0.75 J/m² over one that has left the phase, in r²SCAN+rVV10.", "r²SCAN+rVV10": 3.39, "one-shot HSE06": 4.63, "HSE06": 4.51}, {"member": "Hf0.5Zr0.5O2", "note": "The bare film that its change counts from is only metastable, 0.79 J/m² over one that has left the phase, in r²SCAN+rVV10.", "r²SCAN+rVV10": 3.53, "one-shot HSE06": 4.78, "HSE06": 4.67}], "agreement": {"margin": 0.05, "all methods": {"on_each_member's_sign": {"agree": 3, "disagree": 0}, "on_each_pair's_order": {"agree": 3, "disagree": 0}}, "one-shot HSE06 against r²SCAN+rVV10": {"on_each_member's_sign": {"agree": 3, "disagree": 0}, "on_each_pair's_order": {"agree": 3, "disagree": 0}, "mean_difference": 1.22, "mean_absolute_difference_as_percent_of_the_mean_size": 34.4, "mean_absolute_difference_in_changes_between_members_as_percent_of_their_mean_size": 25.0}, "HSE06 against r²SCAN+rVV10": {"on_each_member's_sign": {"agree": 3, "disagree": 0}, "on_each_pair's_order": {"agree": 3, "disagree": 0}, "mean_difference": 1.1, "mean_absolute_difference_as_percent_of_the_mean_size": 31.0, "mean_absolute_difference_in_changes_between_members_as_percent_of_their_mean_size": 31.3}}}, {"quantity": "the crystal's ionisation energy through the film's faces, as their mean, in eV", "methods_and_checks": ["Single points, in VASP unless another code is named, on r²SCAN+rVV10 structures that the learned potential PET-MAD searched, at 0 K with static nuclei. One-shot HSE06 is HSE06's energy and levels on r²SCAN+rVV10's orbitals, without self-consistency. The crystals' ionisation energies in HSE06, one-shot or self-consistent, against 9 from photoemission on oxides and GaN: 7% off on average (our mark is 10%), and 3 are too large in size; the changes between them are 71% off (mark 50%), and 24 of 27 go the right way. This missed our marks. A search with twice the effort, from another seed, found a lower form, by over 0.02 J/m², in 3 of 34 films with an ending or moved ions that keep their phase. The largest gain was 0.09 J/m², or 8% of their mean surface energy. The records give the forms so found, but a film with no such start may have missed as much. One-shot gaps are wider than self-consistent ones by 10% in TiO2, 32% in CeO2, and within 5% of them in our other compounds that had both."], "members": [{"member": "HfO2", "note": "The bare film that its change counts from is only metastable, 0.84 J/m² over one that has left the phase, in r²SCAN+rVV10.", "r²SCAN+rVV10": 7.59, "one-shot HSE06": 8.35, "HSE06": 8.34}, {"member": "ZrO2", "note": "The bare film that its change counts from is only metastable, 0.75 J/m² over one that has left the phase, in r²SCAN+rVV10.", "r²SCAN+rVV10": 7.42, "one-shot HSE06": 8.17, "HSE06": 8.16}, {"member": "Hf0.5Zr0.5O2", "note": "The bare film that its change counts from is only metastable, 0.79 J/m² over one that has left the phase, in r²SCAN+rVV10.", "r²SCAN+rVV10": 7.5, "one-shot HSE06": 8.25, "HSE06": 8.23}], "agreement": {"margin": 0.05, "all methods": {"on_each_member's_sign": {"agree": 3, "disagree": 0}, "on_each_pair's_order": {"agree": 3, "disagree": 0}}, "one-shot HSE06 against r²SCAN+rVV10": {"on_each_member's_sign": {"agree": 3, "disagree": 0}, "on_each_pair's_order": {"agree": 3, "disagree": 0}, "mean_difference": 0.753, "mean_absolute_difference_as_percent_of_the_mean_size": 10.0, "mean_absolute_difference_in_changes_between_members_as_percent_of_their_mean_size": 5.9}, "HSE06 against r²SCAN+rVV10": {"on_each_member's_sign": {"agree": 3, "disagree": 0}, "on_each_pair's_order": {"agree": 3, "disagree": 0}, "mean_difference": 0.74, "mean_absolute_difference_as_percent_of_the_mean_size": 9.9, "mean_absolute_difference_in_changes_between_members_as_percent_of_their_mean_size": 11.8}}}, {"quantity": "the energy of the change from the bare film, against free HF and H2O at 0 K, in eV for each pair of charges", "methods_and_checks": ["Single points, in VASP unless another code is named, on r²SCAN+rVV10 structures that the learned potential PET-MAD searched, at 0 K with static nuclei. One-shot HSE06 is HSE06's energy and levels on r²SCAN+rVV10's orbitals, without self-consistency. It hasn't been checked against measurements. A search with twice the effort, from another seed, found a lower form, by over 0.02 J/m², in 3 of 34 films with an ending or moved ions that keep their phase. The largest gain was 0.09 J/m², or 8% of their mean surface energy. The records give the forms so found, but a film with no such start may have missed as much."], "members": [{"member": "HfO2", "note": "The bare film that its change counts from is only metastable, 0.84 J/m² over one that has left the phase, in r²SCAN+rVV10.", "r²SCAN+rVV10": -4.381, "r²SCAN": -4.249, "PBEsol": -3.954, "LDA": -4.313, "one-shot HSE06": -3.967, "HSE06": -3.958}, {"member": "ZrO2", "note": "The bare film that its change counts from is only metastable, 0.75 J/m² over one that has left the phase, in r²SCAN+rVV10.", "r²SCAN+rVV10": -4.138, "r²SCAN": -4.015, "PBEsol": -3.708, "LDA": -4.071, "one-shot HSE06": -3.775, "HSE06": -3.781}, {"member": "Hf0.5Zr0.5O2", "note": "The bare film that its change counts from is only metastable, 0.79 J/m² over one that has left the phase, in r²SCAN+rVV10.", "r²SCAN+rVV10": -4.259, "r²SCAN": -4.133, "PBEsol": -3.825, "LDA": -4.177, "one-shot HSE06": -3.873, "HSE06": -3.87}], "agreement": {"margin": 0.03, "all methods": {"on_each_member's_sign": {"agree": 3, "disagree": 0}, "on_each_pair's_order": {"agree": 3, "disagree": 0}}, "r²SCAN against r²SCAN+rVV10": {"on_each_member's_sign": {"agree": 3, "disagree": 0}, "on_each_pair's_order": {"agree": 3, "disagree": 0}, "mean_difference": 0.127, "mean_absolute_difference_as_percent_of_the_mean_size": 3.0, "mean_absolute_difference_in_changes_between_members_as_percent_of_their_mean_size": 3.7}, "PBEsol against r²SCAN+rVV10": {"on_each_member's_sign": {"agree": 3, "disagree": 0}, "on_each_pair's_order": {"agree": 3, "disagree": 0}, "mean_difference": 0.43, "mean_absolute_difference_as_percent_of_the_mean_size": 10.1, "mean_absolute_difference_in_changes_between_members_as_percent_of_their_mean_size": 2.9}, "LDA against r²SCAN+rVV10": {"on_each_member's_sign": {"agree": 3, "disagree": 0}, "on_each_pair's_order": {"agree": 3, "disagree": 0}, "mean_difference": 0.0723, "mean_absolute_difference_as_percent_of_the_mean_size": 1.7, "mean_absolute_difference_in_changes_between_members_as_percent_of_their_mean_size": 6.2}, "one-shot HSE06 against r²SCAN+rVV10": {"on_each_member's_sign": {"agree": 3, "disagree": 0}, "on_each_pair's_order": {"agree": 3, "disagree": 0}, "mean_difference": 0.388, "mean_absolute_difference_as_percent_of_the_mean_size": 9.1, "mean_absolute_difference_in_changes_between_members_as_percent_of_their_mean_size": 21.0}, "HSE06 against r²SCAN+rVV10": {"on_each_member's_sign": {"agree": 3, "disagree": 0}, "on_each_pair's_order": {"agree": 3, "disagree": 0}, "mean_difference": 0.39, "mean_absolute_difference_as_percent_of_the_mean_size": 9.1, "mean_absolute_difference_in_changes_between_members_as_percent_of_their_mean_size": 27.2}}}, {"quantity": "the mean surface stress, in N/m", "methods_and_checks": ["Single points, in VASP unless another code is named, on r²SCAN+rVV10 structures that the learned potential PET-MAD searched, at 0 K with static nuclei. One-shot HSE06 is HSE06's energy and levels on r²SCAN+rVV10's orbitals, without self-consistency. It hasn't been checked against measurements. A search with twice the effort, from another seed, found a lower form, by over 0.02 J/m², in 3 of 34 films with an ending or moved ions that keep their phase. The largest gain was 0.09 J/m², or 8% of their mean surface energy. The records give the forms so found, but a film with no such start may have missed as much."], "members": [{"member": "HfO2", "note": "The bare film that its change counts from is only metastable, 0.84 J/m² over one that has left the phase, in r²SCAN+rVV10.", "r²SCAN+rVV10": 0.58}, {"member": "ZrO2", "note": "The bare film that its change counts from is only metastable, 0.75 J/m² over one that has left the phase, in r²SCAN+rVV10.", "r²SCAN+rVV10": 0.51}, {"member": "Hf0.5Zr0.5O2", "note": "The bare film that its change counts from is only metastable, 0.79 J/m² over one that has left the phase, in r²SCAN+rVV10.", "r²SCAN+rVV10": 0.47}]}, {"quantity": "the vacuum's level beside the polarisation's negative face, over that beside its positive one, in eV", "methods_and_checks": ["Single points, in VASP unless another code is named, on r²SCAN+rVV10 structures that the learned potential PET-MAD searched, at 0 K with static nuclei. One-shot HSE06 is HSE06's energy and levels on r²SCAN+rVV10's orbitals, without self-consistency. It hasn't been checked against measurements. A search with twice the effort, from another seed, found a lower form, by over 0.02 J/m², in 3 of 34 films with an ending or moved ions that keep their phase. The largest gain was 0.09 J/m², or 8% of their mean surface energy. The records give the forms so found, but a film with no such start may have missed as much."], "members": [{"member": "HfO2", "note": "The bare film that its change counts from is only metastable, 0.84 J/m² over one that has left the phase, in r²SCAN+rVV10.", "r²SCAN+rVV10": 1.37, "r²SCAN": 1.37, "PBEsol": 1.27, "LDA": 1.26}, {"member": "ZrO2", "note": "The bare film that its change counts from is only metastable, 0.75 J/m² over one that has left the phase, in r²SCAN+rVV10.", "r²SCAN+rVV10": 1.38, "r²SCAN": 1.38, "PBEsol": 1.28, "LDA": 1.28}, {"member": "Hf0.5Zr0.5O2", "note": "The bare film that its change counts from is only metastable, 0.79 J/m² over one that has left the phase, in r²SCAN+rVV10.", "r²SCAN+rVV10": 1.34, "r²SCAN": 1.34, "PBEsol": 1.24, "LDA": 1.24}], "agreement": {"margin": 0.05, "all methods": {"on_each_member's_sign": {"agree": 3, "disagree": 0}, "on_each_pair's_order": {"agree": 0, "disagree": 0, "too_close_to_tell": 3}}, "r²SCAN against r²SCAN+rVV10": {"on_each_member's_sign": {"agree": 3, "disagree": 0}, "on_each_pair's_order": {"agree": 0, "disagree": 0, "too_close_to_tell": 3}, "mean_difference": 0.0, "mean_absolute_difference_as_percent_of_the_mean_size": 0.0, "mean_absolute_difference_in_changes_between_members_as_percent_of_their_mean_size": null}, "PBEsol against r²SCAN+rVV10": {"on_each_member's_sign": {"agree": 3, "disagree": 0}, "on_each_pair's_order": {"agree": 0, "disagree": 0, "too_close_to_tell": 3}, "mean_difference": -0.1, "mean_absolute_difference_as_percent_of_the_mean_size": 7.3, "mean_absolute_difference_in_changes_between_members_as_percent_of_their_mean_size": null}, "LDA against r²SCAN+rVV10": {"on_each_member's_sign": {"agree": 3, "disagree": 0}, "on_each_pair's_order": {"agree": 0, "disagree": 0, "too_close_to_tell": 3}, "mean_difference": -0.103, "mean_absolute_difference_as_percent_of_the_mean_size": 7.6, "mean_absolute_difference_in_changes_between_members_as_percent_of_their_mean_size": null}}}, {"quantity": "the polar shift in the film's middle, as a percentage of the crystal's", "methods_and_checks": ["Single points, in VASP unless another code is named, on r²SCAN+rVV10 structures that the learned potential PET-MAD searched, at 0 K with static nuclei. One-shot HSE06 is HSE06's energy and levels on r²SCAN+rVV10's orbitals, without self-consistency. It hasn't been checked against measurements. A search with twice the effort, from another seed, found a lower form, by over 0.02 J/m², in 3 of 34 films with an ending or moved ions that keep their phase. The largest gain was 0.09 J/m², or 8% of their mean surface energy. The records give the forms so found, but a film with no such start may have missed as much."], "members": [{"member": "HfO2", "note": "The bare film that its change counts from is only metastable, 0.84 J/m² over one that has left the phase, in r²SCAN+rVV10.", "r²SCAN+rVV10": 119.0}, {"member": "ZrO2", "note": "The bare film that its change counts from is only metastable, 0.75 J/m² over one that has left the phase, in r²SCAN+rVV10.", "r²SCAN+rVV10": 118.0}, {"member": "Hf0.5Zr0.5O2", "note": "The bare film that its change counts from is only metastable, 0.79 J/m² over one that has left the phase, in r²SCAN+rVV10.", "r²SCAN+rVV10": 118.0}]}]}